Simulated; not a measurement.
{"formula": "V6NiIr", "space_group": "Pm-3", "property": "relaxed structure and formation energy", "method": {"name": "r²SCAN", "program": "dft", "known_error": "On alloys and other crystals with few anions or none in our tests, it missed measured formation enthalpies by 0.05 eV per atom and volumes by 1.5% on average. Its competing phases and elements may have used one too. Put on one zero, their energies agreed within 0.13 meV per atom in nine of ten, but about one magnetic run in fifty ended in another state."}, "notes": ["A learned potential took the relaxation's first steps, and DFT finished it. No distortion of lower symmetry was looked for, except any that an order of spins or orbitals brings, so the crystal may be unstable against one.", "The values with spin–orbit coupling rest on a further run, with no atom moved. All the others leave it out.", "The hull is built from a list of measured and predicted phases of these elements, in the same method. Most of those were relaxed by a learned potential and then loosely by DFT, which in a few left the potential's cell as it was.", "In our tests the cohesive energies of 22 transition metals missed by 0.4 eV per atom on average, and a compound carries its elements' errors in proportion.", "The states at the Fermi level are averaged over about 0.1 eV.", "The formation energy is relative to bcc V, ferromagnetic fcc Ni and fcc Ir.", "Our list of phases has no other structure of this formula, so none was compared."], "values": {"formation_energy_eV_per_atom": -0.355, "energy_above_hull_meV_per_atom": 11, "cohesive_energy_eV_per_atom": 5.33, "band_gap_eV": 0.0, "states_at_fermi_level_per_eV_per_atom": 0.94, "unenhanced_sommerfeld_coefficient_mJ_per_K2_per_mol_of_atoms": 2.21, "density_g_per_cm3": 8.9, "volume_Å3_per_atom": 12.98, "magnetic_order": "none", "formation_energy_with_spin_orbit_eV_per_atom": -0.36, "band_gap_with_spin_orbit_eV": 0.0, "states_at_fermi_level_with_spin_orbit_per_eV_per_atom": 0.94, "dimensions_of_bonding": 3, "is_polar": false, "nearest_neighbours_Å": {"V–V": 2.32, "V–Ni": 2.62, "V–Ir": 2.63}, "neighbours": {"V": "10 V (1 at 2.32, 1 at 2.38 and 8 at 2.88 Å), 2 Ni at 2.62 Å and 2 Ir at 2.63 Å", "Ni": "12 V at 2.62 Å [icosahedron]", "Ir": "12 V at 2.63 Å [icosahedron]"}, "lowest_mixture_of_other_formulas": [{"formula": "V3Ir", "space_group": "Pm-3n", "share_of_atoms": 0.5, "formation_energy_eV_per_atom": -0.563, "structure_is_from": "the Materials Project"}, {"formula": "V3Ni", "space_group": "Pm-3n", "share_of_atoms": 0.5, "formation_energy_eV_per_atom": -0.17, "structure_is_from": "the Materials Project"}], "energy_above_that_mixture_meV_per_atom": 11}, "structure": {"cell": {"a": 4.701}, "sites": [["V", "6f", 0.2466, 0, 0.5], ["Ni", "1a", 0, 0, 0], ["Ir", "1b", 0.5, 0.5, 0.5]], "relaxed_in": "r²SCAN", "before_relaxation": {"source": "a calculated one, made by putting other elements into a structure from the Materials Project or the Crystallography Open Database and relaxing it with the learned potential PET-OMat", "space_group": "Pm-3", "cell": {"a": 4.733}, "sites": [["V", "6f", 0.2482, 0, 0.5], ["Ni", "1a", 0, 0, 0], ["Ir", "1b", 0.5, 0.5, 0.5]]}}, "notes_on_the_results": {"notes": ["The relaxed crystal is itself among the listed phases, one from OQMD.", "No lower state came from starting with parallel or opposed spins."]}, "run_times": {"relaxation_and_ground_state": ["The learned potential PET-OMat, first guess at the structure, which DFT may not use (8 atoms): 7 s on 4 vCPUs (AMD EPYC).", "r²SCAN single point, 9 runs: from 7 s (8 atoms, 5×5×5 k-mesh, spin-polarised) to 30 s (8 atoms, 432 k-points, spin-polarised, light settings) on 4 vCPUs (AMD EPYC), summing to 2.4 min.", "r²SCAN single point, 5 runs (16 atoms, spin-polarised, light settings): from 15 s (6×6×6 k-mesh) to 18 s (216 k-points) on 16 vCPUs (AMD EPYC), summing to 80 s.", "r²SCAN relaxation (8 atoms, 432 k-points, 5 steps): 11 s on 4 vCPUs (AMD EPYC).", "r²SCAN single point with band energies (8 atoms, 432 k-points, bands at 121 k-points): 9 s on 4 vCPUs (AMD EPYC).", "r²SCAN single point with density of states (8 atoms, 250 k-points, 2,000-point k-mesh for the density of states): 11 s on 4 vCPUs (AMD EPYC).", "r²SCAN+SOC single point with density of states (8 atoms, 250 k-points, 2,000-point k-mesh for the density of states): 12 s on 16 vCPUs (AMD EPYC).", "Together these used 37 vCPU-minutes."]}}